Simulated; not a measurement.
{"formula": "ScAgIn", "space_group": "P-6m2", "property": "orbital make-up of the electronic states", "method": {"name": "r²SCAN, with Löwdin's projections of the states", "program": "our DFT code", "known_error": "In our tests on 61 crystals, our DFT code and VASP agreed within 0.05 eV on a centre and 1 point on a share nine times in ten, but another choice of orbitals often changes a share by 10 to 60% of itself, and typically moves a centre by 0.1 eV, or by 0.3 for an early metal's d and 0.7 for a metal's p."}, "notes": ["Our DFT code projects the states on free atoms' orbitals, made orthogonal by Löwdin's method, and our own script averages over energy, so counts and shares are approximate.", "A shell's centre is the mean energy of the middle 80% of its filled states, over all its element's atoms, and its marks are the means around their 10% and 90% points. Its count includes its share of the bonds, so a formally empty shell has one too.", "Energies are from the Fermi level, and states are counted down to −12 eV, or −17 for Sc 3d, In 5s and In 5p. A shell may have gaps between its marks, so its centre is a mean and needn't be a level. Weight in a distant band can pull a mark far out, and the centre too.", "Densities of states are of both spins, and are converged to about 5%, except beside narrow peaks and in dips. Those at the Fermi level are averaged over about 0.1 eV, so beside a steep edge they take in its tail.", "The rest of the states lies in shells that aren't named, such as most elements' outer s, or in no orbital, as between the atoms. Most metals' empty p shells aren't projected on, so their neighbours' counts and shares take in part of that weight.", "The d shell of Sc is wide enough to take in part of the neighbours' states, so its weight in the filled states and at the Fermi level can be too high.", "These states are calculated without spin–orbit coupling, which would split In 5p.", "The remaining notes are on the crystal's structure and ground state.", "r²SCAN can give a metal moments that are too large, or that the real one lacks, and can choose the wrong order."], "caution": "The crystal's structure or ground state is in some doubt; see the notes after the results.", "structure": {"cell": {"a": 4.739, "c": 3.215}, "sites": [["Sc", "1a", 0, 0, 0], ["Ag", "1d", "1/3", "2/3", 0.5], ["In", "1f", "2/3", "1/3", 0.5]], "relaxed_in": "r²SCAN", "starting_structure": "a calculated one from the Alexandria database"}, "values": {"filled_shells": {"Sc 3d": {"electrons_per_atom": 1.8, "centre_eV": -1.54, "lower_mark_eV": -5.2, "upper_mark_eV": -0.2}, "Ag 4d": {"electrons_per_atom": 9.7, "centre_eV": -5.21, "lower_mark_eV": -5.7, "upper_mark_eV": -4.4}, "In 5s": {"electrons_per_atom": 1.2, "centre_eV": -6.0, "lower_mark_eV": -8.0, "upper_mark_eV": -2.4}, "In 5p": {"electrons_per_atom": 2.8, "centre_eV": -2.5, "lower_mark_eV": -5.9, "upper_mark_eV": -0.6}}, "states_at_the_fermi_level_per_eV_per_atom": 0.59, "mean_states_per_eV_per_atom_in_ranges_from_the_fermi_level": {"−1.5 to 0 eV": 0.57, "−0.3 to 0 eV": 0.55, "0 to 0.3 eV": 0.52, "0 to 1.5 eV": 0.64}, "shares_at_the_fermi_level_percent": {"Sc 3d": 64, "In 5p": 19, "Ag 4d": 3, "In 5s": 1, "the rest": 13}, "states_at_the_fermi_level_per_eV_per_atom_of_its_element": {"Sc 3d": 1.13, "Ag 4d": 0.056, "In 5s": 0.022, "In 5p": 0.33}}, "ground_state": {"method": "r²SCAN", "program": "our DFT code", "energy_above_hull_meV_per_atom": 21, "magnetic_order": "ferromagnetic"}, "notes_on_the_results": {"notes": ["Within 1.5 eV of the Fermi level the density of states, per eV and atom and averaged over about 0.1 eV, is highest (1.07) at the upper end of that range. Within 1.5 eV of the Fermi level it is lowest (0.48) at −0.30 eV.", "The remaining notes are on the crystal's structure and ground state.", "Another structure of this formula, one from OQMD in space group P-62m, lies 12 meV per atom below the crystal."]}, "run_times": {"this_property": ["Our DFT code, r²SCAN single point with density of states, 2 runs (3 atoms, 5,120-point k-mesh for the density of states, spin-polarised): 48 s (891 k-points) and 79 s (2,873 k-points) on 4 vCPUs (AMD EPYC)."]}}